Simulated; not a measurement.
{"material": "amorphous Zr₇₄Hf₂₀Ba₆ oxide", "family": "amorphous high-κ oxides", "design": {"base": "Zr", "second": "Hf", "second_percent": 20, "third": "Ba", "third_percent": 6, "fourth": null, "fourth_percent": 0, "nitrogen": 0}, "nominal_atomic_percent": {"Ba": 2.04, "Hf": 6.8, "O": 65.99, "Zr": 25.17}, "method": "One cell of this glass, which learned potentials quenched from the melt and DFT then relaxed. One cell's values scatter about the glass's. Springs kept the hot anions from pairing. So fast a quench leaves more disorder than a real glass has, and the composition may really crystallise or unmix. VASP then calculated the cells in r²SCAN+rVV10 at one k-point, without spin. A cell counts as relaxed if no force is over 0.15 eV/Å. A learned potential proposes how the ions follow a strain or a field, and directions in which it slides are pinned. That can leave one cell's modulus a fifth too high. The moduli are Voigt's averages, an upper bound. Neighbours are counted within 1.32 times the cation's usual distance to its three nearest anions, and their means are over the cations. The mean bond length averages each kind of bond's median. The formation energy is from the elements' crystals and molecules, whose runs had their own cutoff and k-meshes, with no correction. The electrons' responses are plain r²SCAN's. The spectrum is of independent electrons on a finer mesh, with the empty bands raised by HSE06's shift. Tauc's line is fitted where α is 30,000 to 200,000 per cm, and no gap is given where it ends well below the cells' lowest transitions. The index is at 633 nm, from ε∞ in a finite field, with that spectrum's dispersion.", "check_against_measurements": {"summary": "Against measurements on dense films and bulk glasses of oxides and oxynitrides, this method's mean error, and its root-mean-square error in a change, were: density 1% low and 5% (45 cases); Young's modulus 18% low and 21% (29 cases); index 1% high and 3% (34 cases); dielectric constant κ 3% low and 37% (76 cases); Tauc gap 13% low and 23% (31 cases, and 1 with no value). Over amorphous materials of all sorts, they were 1% high and 2% for 50 bond lengths, and 1% high and 13% for 53 coordination numbers. No formation energy or thermal conductivity was compared.", "properties": {"density": {"bar": "met", "least_change_taken_as_resolved": "12%"}, "Young's modulus": {"bar": "missed, with an error in a change of 21% (23% among films), against a bar of 11% and 64% for predicting no change", "least_change_taken_as_resolved": "26%"}, "refractive index": {"bar": "missed, with an error in a change of 4.1% among films, against a bar of 3.5% and 19% for predicting no change", "least_change_taken_as_resolved": "7%"}, "dielectric constant κ": {"bar": "missed, with an error in a change of 37% (45% among films), against a bar of 15% and 90% for predicting no change", "least_change_taken_as_resolved": "57%"}, "Tauc gap": {"bar": "missed, with an error in a change of 23%, against a bar of 9% and 39% for predicting no change", "least_change_taken_as_resolved": "26%"}, "mean bond length": {"bar": "missed, with an error in a change of 2.7% among films, against a bar of 2% and 22% for predicting no change", "least_change_taken_as_resolved": "4%"}, "mean coordination number": {"bar": "missed, with an error in a change of 13% (15% among films), against a bar of 10% and 69% for predicting no change", "least_change_taken_as_resolved": "17%"}}}, "known_limit": "In the comparison with measurements, five of nine films with much La or Zr had a calculated κ of 1.6 to 1.8 times the measured one, though two of LaLuO₃ had a third too little. So a rise in κ that comes from adding either may not be real.", "atoms_in_the_cell": {"Ba": 2, "Hf": 6, "O": 64, "Zr": 25}, "density_g_per_cm3": 6.471, "youngs_modulus_gpa": 144.501, "mean_coordination": 6.788, "mean_bond_length_angstrom": 2.189, "formation_energy_ev_per_atom": -3.677, "bulk_modulus_gpa": 140.771, "shear_modulus_gpa": 54.368, "failures": [], "structure_from_the_learned_potential": {"cubic_cell_side_angstrom": 10.701, "positions_angstrom": {"Ba": [[1.166, 0.601, 6.785], [6.052, 7.797, 7.485]], "Hf": [[5.057, 3.298, 4.184], [2.654, 8.309, 8.728], [10.037, 8.118, 7.739], [4.436, 9.065, 0.868], [1.259, 4.805, 9.667], [9.838, 0.827, 2.382]], "O": [[5.532, 4.497, 0.587], [0.008, 6.192, 8.136], [9.472, 7.574, 5.799], [3.17, 1.764, 10.215], [8.734, 3.724, 0.551], [2.399, 6.483, 9.68], [7.497, 4.481, 8.442], [1.943, 9.303, 1.119], [0.215, 2.862, 5.562], [3.01, 4.54, 0.415], [3.267, 9.949, 9.968], [0.769, 8.624, 9.576], [1.544, 1.127, 2.049], [6.717, 6.353, 2.735], [8.283, 0.889, 3.821], [0.723, 1.337, 9.087], [9.134, 4.789, 5.611], [4.986, 0.433, 1.079], [1.174, 6.425, 1.891], [3.503, 6.842, 7.211], [8.35, 7.231, 8.45], [6.514, 10.052, 6.112], [5.332, 4.046, 6.124], [9.989, 2.789, 2.946], [4.23, 8.621, 5.285], [5.605, 2.303, 9.622], [4.905, 1.493, 7.192], [9.12, 8.522, 0.443], [9.498, 10.245, 6.208], [7.542, 6.138, 0.317], [10.215, 0.664, 0.388], [10.454, 5.901, 0.006], [6.216, 9.048, 2.763], [6.422, 10.316, 8.804], [1.663, 5.634, 5.831], [5.459, 1.246, 4.315], [4.733, 5.144, 3.479], [7.262, 3.917, 3.98], [4.521, 7.833, 9.661], [1.32, 8.534, 7.122], [8.997, 5.452, 2.693], [0.651, 3.39, 0.312], [7.778, 2.2, 6.487], [1.953, 4.004, 7.901], [4.306, 6.987, 1.444], [3.779, 9.226, 2.8], [8.235, 1.366, 9.098], [6.386, 6.874, 5.155], [8.628, 8.017, 3.416], [4.638, 4.712, 8.521], [2.835, 0.583, 4.616], [9.066, 9.719, 8.559], [10.164, 3.906, 8.65], [3.048, 6.811, 3.866], [3.114, 3.288, 5.191], [3.546, 2.997, 2.645], [3.628, 9.978, 7.513], [1.354, 4.263, 3.167], [7.976, 0.404, 1.37], [6.149, 2.597, 2.143], [10.53, 9.508, 2.454], [1.117, 8.751, 4.539], [0.29, 0.564, 4.148], [6.492, 8.933, 0.283]], "Zr": [[5.031, 7.426, 3.648], [7.884, 0.274, 7.219], [8.129, 6.261, 4.478], [9.774, 2.343, 9.896], [7.216, 4.47, 1.77], [3.44, 4.744, 6.768], [10.548, 4.625, 1.798], [1.936, 10.015, 3.124], [0.154, 4.636, 6.692], [4.631, 0.586, 8.99], [2.42, 7.575, 5.604], [1.681, 2.393, 3.926], [6.147, 3.255, 7.87], [8.783, 2.801, 4.781], [2.956, 5.298, 2.452], [4.376, 5.883, 10.247], [1.637, 0.544, 10.696], [8.768, 5.607, 9.449], [0.38, 8.001, 0.806], [4.507, 2.697, 0.772], [6.406, 0.467, 2.663], [8.002, 10.169, 10.222], [4.595, 10.643, 5.728], [7.582, 7.791, 1.578], [9.845, 9.206, 4.514]]}}, "structure_relaxed_by_dft": {"cubic_cell_side_angstrom": 10.607, "positions_angstrom": {"Ba": [[1.074, 0.599, 6.637], [6.07, 7.553, 7.531]], "Hf": [[5.22, 3.223, 4.216], [2.506, 8.085, 8.743], [9.804, 8.329, 7.611], [4.266, 8.965, 0.719], [1.415, 4.515, 9.651], [9.588, 0.709, 2.22]], "O": [[5.406, 4.377, 0.804], [10.334, 6.333, 7.874], [9.027, 7.529, 5.846], [3.08, 1.842, 10.063], [8.598, 3.805, 0.133], [2.355, 6.338, 9.71], [7.562, 4.932, 7.954], [2.153, 8.897, 1.166], [0.497, 2.962, 5.585], [2.939, 4.449, 0.572], [3.138, 9.861, 9.755], [0.659, 8.552, 9.602], [1.837, 0.939, 2.011], [6.423, 6.022, 2.8], [8.224, 10.587, 3.542], [0.744, 1.398, 8.922], [9.299, 4.737, 5.345], [4.905, 0.405, 0.754], [0.987, 6.262, 2.057], [3.365, 6.882, 7.184], [8.315, 7.717, 8.848], [6.461, 9.766, 6.11], [5.484, 3.937, 6.144], [9.16, 2.752, 2.458], [4.096, 8.608, 5.329], [5.463, 2.485, 9.608], [5.608, 1.433, 7.188], [9.022, 8.275, 0.691], [9.359, 9.987, 6.233], [7.214, 6.033, 0.145], [10.105, 0.578, 0.286], [10.514, 5.751, 10.546], [6.443, 8.677, 3.118], [6.401, 10.161, 8.897], [1.72, 5.648, 5.576], [5.488, 1.184, 4.239], [4.134, 5.326, 4.222], [7.199, 3.903, 3.964], [4.444, 7.732, 9.617], [1.271, 8.542, 7.166], [8.771, 5.389, 2.388], [0.583, 3.132, 0.312], [8.117, 1.928, 5.906], [2.089, 4.187, 7.768], [4.197, 6.864, 1.556], [4.208, 9.512, 2.715], [7.935, 2.065, 8.521], [6.245, 6.717, 5.227], [8.732, 7.556, 3.352], [4.742, 4.874, 8.452], [2.787, 0.461, 4.541], [9.073, 10.203, 8.575], [10.22, 3.928, 8.555], [2.749, 7.404, 3.568], [3.289, 3.016, 5.351], [3.638, 3.133, 2.801], [3.558, 10.477, 7.399], [1.194, 4.003, 3.06], [7.755, 0.427, 1.102], [6.104, 2.383, 2.143], [10.594, 9.449, 2.436], [0.937, 8.978, 4.7], [0.012, 1.211, 3.96], [6.349, 8.764, 0.613]], "Zr": [[4.962, 7.422, 3.745], [7.672, 0.395, 7.145], [7.932, 6.02, 4.486], [9.608, 2.238, 9.615], [7.229, 4.141, 1.708], [3.613, 4.793, 6.542], [10.373, 4.469, 1.671], [2.103, 9.707, 3.118], [0.257, 4.722, 6.664], [4.678, 0.689, 8.975], [2.259, 7.608, 5.569], [1.952, 2.309, 3.933], [6.304, 3.364, 7.95], [9.194, 2.8, 4.601], [2.766, 5.426, 2.633], [4.401, 5.779, 10.307], [1.605, 0.554, 10.546], [8.74, 5.663, 9.337], [0.379, 7.843, 0.889], [4.386, 2.604, 0.876], [6.244, 0.112, 2.534], [7.968, 9.683, 10.17], [4.658, 10.585, 5.725], [7.447, 7.384, 1.702], [9.462, 9.079, 4.417]]}}, "run_times": ["melt and quench on the learned potential PET-MAD-S 1.6 (with VASP's single points, to correct its pressure), 6 runs (97 to 103 atoms): 7,470 to 9,944 s each on 4 vCPUs (AMD EPYC).", "r²SCAN+rVV10 relaxation in VASP, 6 runs (97 to 103 atoms): 342 to 1,683 s each on 16 vCPUs (AMD EPYC, Intel Xeon).", "r²SCAN response to a field in VASP, 4 runs (100 to 103 atoms): 2,656 to 3,614 s each on 16 vCPUs (AMD EPYC).", "r²SCAN+rVV10 force constants in VASP, 4 runs (100 to 103 atoms): 708 to 1,315 s each on 16 vCPUs (AMD EPYC).", "r²SCAN+rVV10 elastic constants in VASP, 6 runs (97 to 103 atoms): 1,000 to 1,953 s each on 16 vCPUs (AMD EPYC, Intel Xeon).", "HSE06 levels in VASP, 4 runs (100 to 103 atoms): 354 to 652 s each on 16 vCPUs (AMD EPYC).", "r²SCAN optical spectrum in VASP, 4 runs (100 to 103 atoms): 585 to 2,202 s each on 16 vCPUs (AMD EPYC, Intel Xeon)."]}